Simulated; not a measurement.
{"formula": "La7OsBr12", "space_group": "R-3", "property": "a calculation that gave no result", "of": {"calculation": "magnetocrystalline anisotropy", "settings": {"functional": "r2SCAN", "self-consistent": false}}, "method": {"name": "magnetocrystalline anisotropy, for the crystal as relaxed in r²SCAN+rVV10", "program": "dft"}, "notes": ["The remaining notes are on the crystal's structure and ground state.", "r²SCAN+rVV10 can choose the wrong magnetic order, or give one to a crystal that really has none."], "caution": "The crystal's structure or ground state is in some doubt; see the notes after the results.", "structure": {"cell": {"a": 15.41, "c": 10.306}, "sites": [["La", "3a", 0, 0, 0], ["La", "18f", 0.0427, 0.1656, 0.3406], ["Os", "3b", 0, 0, 0.5], ["Br", "18f", 0.0247, 0.5873, 0.1624], ["Br", "18f", 0.0488, 0.1862, 0.8467]], "relaxed_in": "r²SCAN+rVV10", "starting_structure": "a calculated one from the Alexandria database"}, "ground_state": {"method": "r²SCAN+rVV10", "program": "dft", "energy_above_hull_meV_per_atom": 25, "magnetic_order": "ferromagnetic", "kind_of_order_is_decided_in_this_method": false}, "notes_on_the_results": {"notes": ["The anisotropy is not settled, since second variation couldn't be solved, and self-consistent runs alone aren't made for an order of so low a symmetry. The finest k-mesh has 27 points, with a smearing of 0.05 eV.", "The remaining notes are on the crystal's structure and ground state.", "The magnetic order is undecided, since the orders that were compared may have ended in different structures or states.", "A distortion to a lower symmetry strains the crystal by up to 1.1% and shifts atoms by up to 0.08 Å, which is averaged out in the structure that is given.", "In r²SCAN+rVV10, a gap as narrow as this crystal's is often half the real one, or less."]}, "run_times": {"this_calculation": ["r²SCAN single point with force-theorem magnetic anisotropy, stopped by an error (20 atoms, 3×3×3 k-mesh, spin-polarised): 2.0 min on 16 vCPUs (Intel Xeon).", "r²SCAN single point (20 atoms, 3×3×3 k-mesh, spin-polarised): 80 s on 16 vCPUs (Intel Xeon).", "pymatgen, Ewald sums of magnetic dipoles: 1 s on 4 vCPUs (AMD EPYC).", "Together these used 54 vCPU-minutes."]}}